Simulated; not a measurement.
{"material": "amorphous SiO₂/largely crystalline HfO₂ with an oxide layer of 75% Pr and 25% Sr", "family": "dipole layers between amorphous silica and largely crystalline hafnia", "design": {"dopant": "Sr", "codopant": "Pr", "share": 75}, "added_cations_1e14_per_cm2": {"Pr": 5.44, "Sr": 1.81}, "method": "Learned potentials made this structure. NEP89 quenched the two films, and PET-MAD relaxed them, and then, with every mass set to 25 u, melted the middle of the stack at 5000 K, held it at 3200 K for 4.5 ps, cooled it to 1400 K in 9 ps and then to 100 K, and relaxed it. r²SCAN in our DFT code at 500 eV (PAW, Γ point, dipole correction) then relaxed it for up to 12 steps, towards 0.12 eV/Å. Atoms tagged 0 stayed where the potentials put them, and those tagged 2 moved as one body. The undoped stacks' and crystalline oxides' values were calculated beforehand in our DFT code, with the same PAW files. A threshold shift is the vacuum step of a blank, which is the same stack with a layer of HfO₂, less this stack's. The learned potential is poor for open 4f shells, so it melted La in place of Pr, and only the DFT relaxation tells the two apart. There Pr is trivalent, with its 4f electrons held in the core, so their levels are left out of the gap.", "check_against_measurements": "This method missed its check: for six elements, differences between mean shifts were 0.32 V off, where 0.25 was allowed and predicting no change gives 0.44. That supports a large change's direction, and not its size. The other quantities are unchecked. No measured shift was compared for Pr. Measured with Sr alone, in other stacks: the most negative of five caps of unknown dose (Kirsch et al., Applied Physics Letters, 2008), whose shifts were 0.25 to 0.6 V in size (Sivasubramani et al., VLSI Symposium 2007).", "limits": "There is no silicon channel, gate metal or fixed charge, and the layer was put at the interface by hand. The potentials have no explicit long-range electrostatics. PET-MAD's energies favour large dipoles more than r²SCAN's do, so it probably exaggerates differences between layers. The slab's free faces can set its gap. The melt's height is fixed by an assumed volume for each oxide, which the added thickness mostly repeats.", "note": "This is one small glass. Its step scatters from glass to glass by 0.6 to 1.2 V, depending on the layer, so only the mean of many is a prediction. A state's shares are as our DFT code divides it among the atoms, and another division would give other shares.", "caution": "Some of these results are doubtful; see the notes after them.", "zero_of_the_shifts": "The blank only adds HfO₂ to HfO₂, which should shift nothing, yet its vacuum step lies 0.26 ± 0.05 V from that of the stack with no layer, for an unknown cause. So the zero of these shifts is unsure by about that much, and those from the blank were mostly more negative than the measured ones.", "threshold_shift_of_all_cells_V": {"mean": -0.801, "standard_error": 0.067, "cells": 128, "mean_from_the_stack_with_no_layer": -0.536}, "r2SCAN": {"vacuum_step_hafnia_less_silica_eV": -0.552, "slab_gap_eV": 4.117, "highest_filled_state_shares": {"O": 0.96, "Si": 0.01, "Hf": 0.01, "Pr": 0.01, "Sr": 0.0}, "lowest_empty_state_shares": {"O": 0.61, "Si": 0.39, "Hf": 0.0, "Pr": 0.0, "Sr": 0.0}, "threshold_shift_V": -0.714, "largest_force_left_eV_per_angstrom": 0.07, "dopants": {"Pr": {"effective_coordination_number": 6.08, "oxygen_bond_angstrom": 2.444, "share_of_its_oxygens_on_Si": 0.44, "share_of_its_oxygens_on_Hf": 0.63}, "Sr": {"effective_coordination_number": 5.53, "oxygen_bond_angstrom": 2.536, "share_of_its_oxygens_on_Si": 0.75, "share_of_its_oxygens_on_Hf": 0.25}}, "Si_O_Si_bridges": 42, "oxygens_on_one_Si": 12, "O_O_bonds": 0}, "structure_from_the_learned_potentials": {"cell_angstrom": [10.5, 10.5, 29.0], "elements": "O O Si O O O O O O Si Si O Si Si Si O O O Si O O O Si O O O Si Si O O Si O O O Si O Si O O Si O O O O O Si O Si O Si Si O O Si Si Si O O O O O Si O O O O Si Si O O O O Hf O O Hf Hf O O Hf O O O Hf O O O O O O O O O Hf O O O Hf Hf O O Hf O Hf O O Hf O Hf O Hf O O O Hf O Hf Hf O O O O O Hf Hf O Hf Hf Hf Hf O O O O O O Hf O O O O Hf O O Pr Sr O O Sr O O Pr O O O O O Pr Pr O O Pr Pr", "tags": "0111101110000010111110111110000101101110001000100110001101101110110101012112212111112221121122221122211112222121211112222211211211111122112222221111111111111111111", "positions_angstrom": [[4.499, 5.243, 8.058], [1.83, 2.688, 9.943], [5.692, 4.512, 12.19], [4.968, 1.664, 14.629], [3.522, 8.402, 11.898], [5.368, 9.921, 7.888], [8.106, 6.694, 11.05], [9.592, 0.266, 9.965], [7.111, 2.722, 17.478], [0.792, 3.009, 8.709], [7.914, 2.068, 6.434], [8.447, 5.785, 8.568], [2.76, 0.124, 5.694], [0.438, 2.083, 5.924], [9.143, 6.596, 9.778], [2.792, 8.955, 5.281], [1.55, 6.831, 12.095], [9.571, 8.143, 9.461], [0.012, 2.208, 15.433], [0.007, 5.834, 10.277], [8.733, 9.084, 11.78], [0.823, 3.657, 5.539], [4.562, 8.517, 10.659], [6.0, 1.106, 9.889], [0.858, 9.176, 11.182], [7.985, 1.975, 11.286], [1.524, 2.679, 11.6], [3.788, 9.513, 8.082], [1.086, 4.467, 7.99], [6.609, 2.054, 5.429], [2.963, 7.455, 6.111], [4.643, 7.244, 9.697], [4.731, 3.863, 5.804], [5.556, 2.883, 11.921], [4.354, 5.679, 9.62], [4.02, 1.155, 5.276], [1.475, 5.64, 11.009], [7.291, 7.678, 13.446], [6.113, 8.596, 11.178], [8.201, 5.135, 7.111], [9.337, 1.757, 5.681], [6.716, 5.608, 6.542], [0.072, 1.927, 11.738], [8.079, 3.522, 7.138], [2.84, 0.066, 7.313], [6.01, 0.874, 8.304], [5.442, 5.025, 10.63], [5.057, 2.26, 5.962], [9.622, 5.495, 6.34], [9.436, 1.763, 10.59], [6.375, 1.602, 11.384], [3.342, 8.028, 7.588], [1.396, 0.926, 5.234], [5.08, 5.308, 6.529], [1.903, 8.435, 12.206], [7.454, 7.995, 11.9], [7.493, 1.018, 7.625], [2.539, 2.203, 12.717], [4.455, 5.099, 13.084], [1.676, 6.366, 6.128], [2.787, 5.487, 10.099], [5.674, 0.27, 14.058], [9.808, 2.885, 9.456], [4.261, 6.503, 5.731], [3.762, 9.603, 9.719], [0.261, 0.645, 15.075], [0.707, 5.04, 6.478], [9.847, 9.302, 10.583], [0.707, 1.94, 7.506], [1.229, 4.301, 11.905], [5.08, 1.998, 7.575], [5.996, 0.444, 12.436], [8.942, 4.772, 22.227], [3.796, 2.816, 17.328], [3.932, 8.012, 18.77], [3.691, 2.185, 23.333], [7.191, 2.186, 23.335], [7.226, 10.354, 17.918], [5.44, 6.134, 23.708], [1.967, 8.887, 18.393], [0.094, 10.034, 18.133], [5.359, 7.914, 16.348], [9.102, 7.492, 19.689], [7.136, 1.163, 19.503], [0.187, 8.908, 21.951], [8.943, 3.329, 23.757], [3.69, 8.907, 21.948], [5.661, 2.6, 19.5], [1.407, 2.353, 18.805], [3.694, 6.186, 21.749], [0.2, 4.832, 18.036], [2.257, 8.632, 16.333], [7.185, 8.906, 21.95], [8.935, 10.02, 22.234], [7.188, 6.187, 21.749], [8.936, 0.886, 23.707], [1.952, 4.965, 20.082], [0.264, 6.24, 19.611], [5.438, 10.024, 22.237], [7.195, 3.657, 21.941], [1.94, 3.327, 23.75], [8.769, 8.953, 18.313], [9.66, 2.982, 14.295], [3.538, 6.29, 19.699], [8.952, 4.969, 20.023], [0.191, 6.188, 21.748], [5.443, 4.774, 22.226], [5.439, 0.889, 23.714], [0.187, 7.431, 23.337], [8.952, 2.274, 19.444], [3.689, 7.432, 23.337], [8.913, 4.998, 16.165], [8.934, 8.575, 23.762], [6.806, 7.984, 18.797], [0.016, 6.273, 16.215], [3.619, 10.332, 17.695], [7.333, 6.327, 19.706], [0.189, 2.184, 23.331], [1.938, 6.132, 23.704], [3.693, 3.656, 21.939], [1.939, 0.885, 23.704], [0.186, 0.937, 21.748], [3.636, 5.186, 18.03], [8.822, 3.816, 18.05], [7.185, 7.431, 23.338], [7.186, 5.221, 18.057], [0.096, 0.988, 19.561], [1.938, 10.019, 22.232], [5.442, 3.98, 17.908], [2.046, 3.906, 17.534], [1.836, 7.525, 19.955], [9.62, 2.391, 16.785], [1.845, 10.31, 20.034], [1.87, 5.386, 15.923], [3.696, 0.937, 21.75], [1.938, 8.574, 23.76], [5.378, 9.176, 17.952], [4.547, 9.645, 14.364], [7.186, 0.937, 21.751], [0.191, 3.657, 21.937], [5.436, 8.578, 23.766], [1.942, 4.771, 22.226], [8.939, 6.134, 23.706], [5.441, 3.331, 23.752], [2.568, 0.247, 15.32], [9.308, 9.266, 14.423], [0.528, 7.398, 17.879], [5.429, 5.387, 20.024], [9.436, 5.028, 12.993], [10.087, 6.854, 14.429], [5.649, 4.404, 15.879], [3.51, 7.472, 14.955], [8.735, 7.967, 16.564], [8.842, 10.283, 20.086], [7.15, 0.271, 14.736], [5.522, 10.341, 19.95], [1.567, 2.723, 15.802], [3.619, 3.515, 14.481], [7.097, 6.473, 15.577], [7.054, 4.655, 13.055], [1.792, 8.943, 13.706], [3.62, 1.434, 19.435], [7.378, 2.637, 15.179]]}, "structure_after_r2SCAN": {"cell_angstrom": [10.5, 10.5, 29.0], "elements": "O O Si O O O O O O Si Si O Si Si Si O O O Si O O O Si O O O Si Si O O Si O O O Si O Si O O Si O O O O O Si O Si O Si Si O O Si Si Si O O O O O Si O O O O Si Si O O O O Hf O O Hf Hf O O Hf O O O Hf O O O O O O O O O Hf O O O Hf Hf O O Hf O Hf O O Hf O Hf O Hf O O O Hf O Hf Hf O O O O O Hf Hf O Hf Hf Hf Hf O O O O O O Hf O O O O Hf O O Pr Sr O O Sr O O Pr O O O O O Pr Pr O O Pr Pr", "tags": "0111101110000010111110111110000101101110001000100110001101101110110101012112212111112221121122221122211112222121211112222211211211111122112222221111111111111111111", "positions_angstrom": [[4.499, 5.243, 8.058], [1.849, 2.667, 9.906], [5.578, 4.578, 12.177], [4.811, 1.654, 14.511], [3.516, 8.4, 11.832], [5.368, 9.921, 7.888], [8.081, 6.739, 10.974], [9.596, 0.284, 9.821], [6.816, 2.695, 17.262], [0.792, 3.009, 8.709], [7.914, 2.068, 6.434], [8.447, 5.785, 8.568], [2.76, 0.124, 5.694], [0.438, 2.083, 5.924], [9.146, 6.625, 9.737], [2.792, 8.955, 5.281], [1.593, 6.824, 12.047], [9.544, 8.148, 9.32], [-0.21, 2.181, 15.162], [-0.01, 5.86, 10.27], [8.736, 9.127, 11.626], [0.823, 3.657, 5.539], [4.56, 8.548, 10.608], [5.961, 1.185, 9.858], [0.88, 9.128, 10.939], [7.983, 1.922, 11.248], [1.518, 2.64, 11.552], [3.788, 9.513, 8.082], [1.086, 4.467, 7.99], [6.609, 2.054, 5.429], [2.963, 7.455, 6.111], [4.613, 7.25, 9.675], [4.731, 3.863, 5.804], [5.646, 2.935, 11.975], [4.312, 5.691, 9.601], [4.02, 1.155, 5.276], [1.46, 5.621, 10.987], [7.181, 7.813, 13.288], [6.136, 8.684, 10.988], [8.201, 5.135, 7.111], [9.337, 1.757, 5.681], [6.716, 5.608, 6.542], [0.094, 1.845, 11.662], [8.079, 3.522, 7.138], [2.84, 0.066, 7.313], [6.01, 0.874, 8.304], [5.39, 5.014, 10.598], [5.057, 2.26, 5.962], [9.622, 5.495, 6.34], [9.434, 1.741, 10.539], [6.355, 1.622, 11.358], [3.342, 8.028, 7.588], [1.396, 0.926, 5.234], [5.08, 5.308, 6.529], [1.881, 8.445, 12.035], [7.437, 8.071, 11.758], [7.493, 1.018, 7.625], [2.534, 2.139, 12.651], [4.284, 5.13, 12.993], [1.676, 6.366, 6.128], [2.748, 5.474, 10.041], [5.53, 0.268, 13.943], [9.807, 2.912, 9.451], [4.261, 6.503, 5.731], [3.733, 9.632, 9.699], [0.106, 0.635, 14.836], [0.707, 5.04, 6.478], [9.848, 9.314, 10.424], [0.707, 1.94, 7.506], [1.204, 4.264, 11.854], [5.08, 1.998, 7.575], [5.846, 0.444, 12.316], [8.614, 4.796, 21.8], [3.495, 2.904, 17.035], [3.616, 8.121, 18.464], [3.362, 2.209, 22.906], [6.862, 2.21, 22.908], [6.905, 10.358, 17.493], [5.111, 6.158, 23.28], [1.63, 8.911, 18.039], [-0.247, 10.038, 17.747], [5.029, 7.754, 16.081], [8.787, 7.511, 19.298], [6.806, 1.205, 19.07], [-0.142, 8.932, 21.524], [8.615, 3.353, 23.33], [3.362, 8.931, 21.521], [5.304, 2.632, 19.197], [1.098, 2.383, 18.464], [3.366, 6.21, 21.322], [-0.146, 4.863, 17.641], [1.945, 8.669, 16.042], [6.856, 8.93, 21.522], [8.607, 10.044, 21.807], [6.86, 6.211, 21.322], [8.608, 0.91, 23.28], [1.66, 4.974, 19.584], [-0.054, 6.277, 19.216], [5.11, 10.048, 21.81], [6.867, 3.681, 21.514], [1.611, 3.351, 23.323], [8.426, 8.975, 17.943], [9.427, 2.888, 13.99], [3.237, 6.365, 19.288], [8.644, 4.989, 19.627], [-0.137, 6.212, 21.32], [5.115, 4.798, 21.799], [5.111, 0.913, 23.286], [-0.141, 7.455, 22.91], [8.646, 2.304, 19.12], [3.361, 7.456, 22.91], [8.619, 4.953, 15.711], [8.606, 8.599, 23.334], [6.491, 8.025, 18.438], [-0.338, 6.304, 15.873], [3.356, 10.394, 17.265], [7.03, 6.365, 19.297], [-0.139, 2.208, 22.904], [1.61, 6.156, 23.276], [3.365, 3.68, 21.512], [1.61, 0.909, 23.277], [-0.142, 0.961, 21.321], [3.381, 5.302, 17.608], [8.536, 3.82, 17.735], [6.857, 7.455, 22.911], [6.93, 5.244, 17.66], [-0.222, 1.014, 19.152], [1.61, 10.043, 21.805], [5.156, 4.026, 17.655], [1.749, 4.015, 17.285], [1.518, 7.544, 19.604], [9.323, 2.365, 16.475], [1.522, 10.344, 19.63], [1.614, 5.462, 15.614], [3.368, 0.961, 21.323], [1.61, 8.599, 23.333], [5.066, 9.184, 17.534], [4.434, 9.629, 14.234], [6.858, 0.961, 21.324], [-0.137, 3.681, 21.51], [5.108, 8.602, 23.339], [1.614, 4.795, 21.799], [8.611, 6.158, 23.278], [5.113, 3.355, 23.325], [2.432, 0.265, 14.994], [9.143, 9.301, 14.252], [0.251, 7.407, 17.525], [5.123, 5.394, 19.584], [9.314, 4.971, 12.818], [9.98, 6.898, 14.067], [5.408, 4.362, 15.604], [3.142, 7.354, 14.751], [8.486, 7.847, 16.24], [8.499, 10.302, 19.663], [7.031, 0.319, 14.561], [5.205, 10.372, 19.512], [1.297, 2.796, 15.543], [3.448, 3.526, 14.442], [6.768, 6.403, 15.188], [6.903, 4.866, 13.064], [1.679, 9.021, 13.486], [3.305, 1.42, 19.007], [7.184, 2.677, 14.942]]}, "notes_on_the_results": {"known_limit": "Where our DFT code holds a lanthanide's 4f shell in the core, it uses pslibrary's PAW files with an added f projector. That projector was set by agreement with VASP, so a repeat in VASP isn't wholly independent. "}, "run_times": ["melt and quench of 2 cells with the learned potential PET-MAD, 64 runs (163 atoms): 2,326 to 5,967 s each on 4 vCPUs (AMD EPYC, Intel Xeon).", "r²SCAN relaxation in our DFT code, 128 runs (163 atoms): 181 to 1,067 s each on 16 vCPUs (AMD EPYC, Intel Xeon).", "HSE06 single point in our DFT code, 4 runs (163 atoms): 485 to 1,467 s each on 16 vCPUs (AMD EPYC, Intel Xeon)."]}